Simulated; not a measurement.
{"formula": "Sr3Ge2B6O16", "space_group": "P-1", "property": "point defect", "of": {"defect": "Sb on Ge's site"}, "method": {"name": "r²SCAN supercell at one k-point, searched from several starting structures in PBEsol, relaxed in VASP, given its energies by single points in our DFT code, corrected for its size, and set against HSE06's band edges", "program": "VASP 6.6.1 for the supercells' structures, with our DFT code for their energies, our DFT code for the band edges and the permittivity, and pydefect 0.10.1 for the correction", "known_error": "Twenty donors' levels were 0.15 eV from measured ones on average, but the seven deeper than 0.1 eV were 0.4 off and the worst 1.4, and localised holes were up to 0.8 eV too deep; formation energies were 0.5 eV off for Schottky and Frenkel pairs, nearly all in halides, and a like calculation of neutral oxygen vacancies was 0.8 eV off. All those tests but the oxygen vacancies' had VASP's energies for the supercells, and not our DFT code's. The cells weren't relaxed again in our DFT code, which would usually change the energies only slightly."}, "notes": ["Charges from +1 to −1 were calculated, in a supercell of 108 atoms whose images lie 10.2 Å apart. There, at one mean-value k-point, away from Γ, VASP relaxed eleven defect structures with PBEsol, and then, with r²SCAN, the best at each charge that the defect held. A relaxation stops, often at its first step in the second functional, once it is predicted to gain under 4 meV more in the first or 8 meV in the second, and that gain is counted. One that runs out of steps may have up to 50 meV left. The size correction (after Kumagai and Oba) uses a static permittivity of 7.4 to 9.2 by axis.", "The remaining notes are on the crystal's structure and ground state.", "The gap in r²SCAN is typically 20 to 30% too narrow, by our tests."], "caution": "Some of these results are doubtful; see the notes after them.", "structure": {"cell": {"a": 5.005, "b": 7.343, "c": 8.483, "alpha": 76.49, "beta": 77.2, "gamma": 89.74}, "sites": [["Sr", "1a", 0, 0, 0], ["Sr", "2i", 0.0967, 0.593, 0.7575], ["Ge", "2i", 0.2991, 0.1856, 0.553], ["B", "2i", 0.2707, 0.7422, 0.3042], ["B", "2i", 0.46, 0.3117, 0.9606], ["B", "2i", 0.4611, 0.0903, 0.2409], ["O", "2i", 0.0293, 0.3074, 0.6406], ["O", "2i", 0.1869, 0.3216, 0.9883], ["O", "2i", 0.266, 0.1827, 0.3535], ["O", "2i", 0.2935, 0.9639, 0.6885], ["O", "2i", 0.3312, 0.9347, 0.2043], ["O", "2i", 0.3748, 0.6112, 0.1974], ["O", "2i", 0.3871, 0.704, 0.454], ["O", "2i", 0.409, 0.7719, 0.9147]], "relaxed_in": "r²SCAN", "starting_structure": "a measured one from the Crystallography Open Database"}, "values": {"host_band_gap_eV": 6.61, "stable_charges": [1, 0, -1], "transition_levels": [{"charges": "+1/0", "above_valence_band_eV": null, "below_conduction_band_eV": null}, {"charges": "0/-1", "above_valence_band_eV": 3.58, "below_conduction_band_eV": 3.02, "kind": "hole localised at the defect"}], "formation_energy_with_fermi_level_at_valence_band_top_eV": {"+1": -1.03, "0": 2.09, "-1": 5.67}, "formation_energy_with_fermi_level_in_mid_gap_eV": 2.09, "growth_for_these_energies": {"favours_the_defect": "most", "chemical_potentials_from_elements_at_0_K_eV": {"Sb": -0.12, "Ge": -1.11}, "in_equilibrium_with": ["solid SrB₄O₇ from the Materials Project", "solid SrSb₂O₄ (structure by analogy)", "solid Sr₂Sb₂O₇ from the Materials Project"]}, "unpaired_electrons": {"+1": 0, "0": 1, "-1": 0}}, "ground_state": {"method": "r²SCAN", "program": "our DFT code", "energy_above_hull_meV_per_atom": 0, "magnetic_order": "none"}, "notes_on_the_results": {"notes": ["Aligned by the mean electrostatic potential, HSE06's valence-band top lies 0.87 eV below r²SCAN's, and its conduction-band bottom 0.36 eV above r²SCAN's, whose gap is 5.38 eV with the supercell's settings. Unless it is said below, a deep level stays put while those edges move, so its depth changes by that edge's shift.", "The formation energies and levels are from single points in our DFT code with r²SCAN, at the same k-point, on the structures that VASP relaxed: the perfect cell's and the defect's at charges of +1, 0 and −1, and also as the trapped hole distorts it. The elements' energies are our DFT code's too, as the chemical potentials are. The structures, the spins, the orbitals that decide which states count and the relaxation that follows a capture are VASP's. So are r²SCAN's own gap and band edges above, and the energy by which the perfect crystal traps a carrier, which therefore compares only roughly with the energies here.", "The level (+1/0) isn't settled, since if the localised hole comes out too deep, it comes out too near the valence band. The crossing (+1/−1) doesn't depend on that, and lies 3.35 eV above the valence-band top. At the level (0/−1) the hole is localised on and around one Sb (one with 4 O neighbours). Its energy is taken from the orbital that it empties, in the distorted cell with that orbital filled, since r²SCAN would spread it out, and moves with the valence-band top from r²SCAN to HSE06. In our tests holes that spread this far over their neighbours came out 0.2 to 0.3 eV too deep in a cell of the usual size.", "At a charge of +1, it has 4 O at 1.89 Å, where Ge had 4 O at 1.75 Å. At a charge of −1, it has 4 O at 2.02 to 2.11 Å, where Ge had 4 O at 1.75 Å, and lies 0.5 Å off the site. At a charge of 0 the defect has the localised hole. 31% of its orbital is on one Sb, with 55% in all on three O nearby. The Sb's 4 bonds to O, of 2.02 to 2.11 Å, shorten by between 0.05 and 0.12 Å. The Sb moves 0.23 Å relative to those neighbours.", "The following capture's numbers are only for information, and aren't settled, since the carrier is loosely trapped, and in GaN such a one's emission came out 0.8 eV too low. At a charge of 0 the defect can capture an electron from the conduction-band bottom, which frees 3.02 eV. The atoms then move, by 3.4 amu^½ Å in mass-weighted distance, and give 1.42 eV to phonons, so the emission peaks at 1.60 eV. Of that relaxation, 0.40 eV is the correction for the cell's size, mostly for the ions' polarisation beyond it. The motion and its forces are only those within the cell. By the forces that set off that motion, the phonons' mean energy is 80 meV, and so the Huang–Rhys factor is 18. That makes the band 0.79 eV wide at half its height in the cold, and 0.83 eV at 300 K. The two states' parabolas cross 0.45 eV up, which is the classical barrier to capture without light. Any error in HSE06's gap passes into these energies.", "By this method a hole also traps itself in the perfect crystal, by 1.06 eV, so no more than the rest of its depth binds it to the defect.", "These numbers aren't settled, and are only for information. Counted from the valence-band top, the runs put the level (+1/0) at 3.12 eV.", "O₂ is taken as no richer than at 1000 K and 1 bar, and all else is at 0 K. With the Fermi level less than 1.03 eV above the valence-band top, or less than 0.93 eV below the conduction-band bottom, its energy is below zero, so it would form until it had pushed the Fermi level back.", "The charge 0 is stable by only 0.23 eV, which is within this method's error, so it may not be stable at all. Only the nearest neighbours are listed, so longer bonds may be left out. HSE06 often makes so wide a gap too narrow, by a few tenths of an eV or, in the widest, by over 2 eV, so levels may lie further from one edge or both than is given, and one just inside the true gap may be missed. The edges' error also passes into the formation energies of charged states, and of those with a shallow or localised carrier."]}, "run_times": {"this_property": ["Our DFT code, r²SCAN single point (27 atoms, 36 k-points): 20 s on 4 vCPUs (Intel Xeon).", "Our DFT code, HSE06 single point with band energies (27 atoms, 24 k-points, bands at 1 k-point): 2.9 min on 16 vCPUs (Intel Xeon).", "Our DFT code, r²SCAN single point with band energies (27 atoms, 72 k-points, bands at 4 k-points): 16 s on 16 vCPUs (Intel Xeon).", "Our DFT code, r²SCAN DFPT Γ-point phonons, permittivity and Born charges with their ground state (27 atoms, 36 k-points, further k-points of its own for the field's response): 73 s on 16 vCPUs (AMD EPYC).", "pydefect, finite-size charge corrections, 18 runs: 2 to 4 s each on 4 vCPUs, summing to 41 s.", "Our DFT code, r²SCAN single point, 5 runs (108 atoms, 1 k-point): from 53 s (charged cell) to 1.9 min (spin-polarised) on 4 vCPUs (Intel Xeon), summing to 6.4 min.", "Our DFT code, r²SCAN single point with band energies (27 atoms, 72 k-points, bands at 14 k-points): 37 s on 4 vCPUs (Intel Xeon).", "Its runs, timed or not, include those on the perfect crystal, and any on an element, but not those behind its hull of competing phases."]}}